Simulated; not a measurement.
{"step": "Ru(cymene)(chd)* → Ru(cyclo[C(CH(CH3)2)CHCHC(CH2)CHCH])(chd)* + H*", "covered_by": "O*, 12 in the cell, or 7.5 a nm²", "abbreviations": {"cymene": "p-cymene, C10H14", "chd": "1,3-cyclohexadiene, C6H8"}, "face": "Ru(0001)", "about": "Part of a network of reactions for the thermal atomic layer deposition of Ru on itself. The slab was cut from the crystal at rev-vdW-DF2's lattice (a = 2.711, c = 4.276 Å), and is 6.4 Å thick, with its lowest 50% of atoms held. In rev-vdW-DF2's tests of this slab with Cl, CO and an adatom, a finer k-mesh than the energies' moved an energy of adsorption by up to 0.01 eV (0.5%), a wider cell (where the site was the same) by 0.01 eV (0.6%), and more held layers by 0.07 eV (3.3%), where the percentages are of those energies' mean size.", "method": "Plane-wave PAW DFT in our DFT code. rev-vdW-DF2 made the structures and vibrations, from starts that learned potentials proposed, and r²SCAN+rVV10, optB88-vdW and RPBE are single points on those structures. optB88-vdW is close kin to rev-vdW-DF2, so their agreement shows little. RPBE has no dispersion, so it binds large fragments too weakly, to the slab and to each other. A star marks what is adsorbed. Energies are electronic, with no zero-point energy unless they say so. PET-MAD ran with D3 dispersion. The slab is Ru100, with its lowest 50 atoms held, in a cell of 1.59 nm² by 30 Å, with a dipole correction. Its k-mesh is 2×2 shifted for structures and 3×3 shifted for energies, which are extrapolated from a Gaussian smearing of 0.2 eV. Each energy had a search for lower electronic states. rev-vdW-DF2's also tested for a magnet, and the other methods have spin only where it found one. In a bond or a structure the slab's atoms are marked (s) and the layer's (l), and z is from the slab's highest atom under the layer alone. Atoms count as bonded within 1.22 times the sum of their covalent radii plus 0.1 Å, and hollows of different stacking aren't told apart. Wavenumbers are with the slab held still, so by the reduced mass the stretch of a bond to one of its atoms is too low, by up to about half where that atom is much the lighter. The layer is held still too, so the stretch of a heavy atom's bond to one of its light atoms can be several times too low. The layer's copies are spectators, and whatever the equation names is added to them. Every structure has that same count, which stay whole on the slab but are arranged anew, and its energy is taken against the layer alone, as its own search arranged it, which needn't be the lowest way. What is added can squeeze the spectators into the rest of a small cell, which can cost more than on a wide face at this coverage. Only a metal atom that is added, bare or in a complex, may bond to spectators, and not if one of its ligands is their like. Any other bond to one counts as another species, and so as another step. Whether such a layer would form, or last at a process's temperature, isn't tested here. Each reactant and product is at its lowest found, in a cell of its own with the whole layer. But Ru(cymene)(chd)* was sought by landing the free molecule, so a lower form may lie behind a barrier. A path may pass through such a form, and the values still count from the given one.", "the_layer_alone_in_rev-vdW-DF2": {"copies_by_their_bonds": {"O to 3 Ru": 12}}, "search": "The learned potential PET-MAD began 18 scans and 40 guesses with the bonds half made, tried tops in 64 further arrangements of the spectators, and refined the lowest. DFT tried 3 of its lowest paths, and a lower one may exist. Moves between sites, of the spectators too, are taken to be faster than the step.", "known_errors": ["Against 15 barriers of small molecules on Ru, Rh, Ir and NiAl, derived from measurements (three are those of functionals that match molecular beams, one of them RPBE), the mean absolute error was 0.41 eV (46% of the mean size) in rev-vdW-DF2, 0.50 (55%) in r²SCAN+rVV10, 0.35 (39%) in optB88-vdW and 0.16 (18%) in RPBE. On average rev-vdW-DF2 put the 7 from the gas 0.56 eV (77%) too low, the 5 splittings on the surface 0.29 eV (31%) too low and the 3 recombinations 0.28 eV (22%) too high. In rev-vdW-DF2, 29 differences between them of over 0.2 eV (0.87 on average) were 58% off, and 86% had the right sign. So rev-vdW-DF2 missed our pass mark (0.2 eV and 25%, with differences under 50% off and 85% right in sign). RPBE met it. Trends between faces are barely tested. No measured case had a halogen, a precursor or a large ligand, or was on Mo or a silicide.", "In all 26 whole reactions that were checked against tabulated enthalpies (of metal halides, carbonyls and RuO₄), all four methods put the way from the gaseous precursor to the film too far uphill, by a mean 1.6 to 1.9 eV a molecule (47% to 57% of the mean size). Their spread doesn't show this error, and how it's shared among the steps is unknown.", "That check is of clean faces. Among spectators only two values were checked, water's binding among O on Ru and CO's barrier to burning among O on Rh (with 0.44 of a layer, against the measured 0.5), and the mean absolute error was 0.18 eV (20% of the mean size) in rev-vdW-DF2, 0.33 (37%) in r²SCAN+rVV10, 0.18 (21%) in optB88-vdW and 0.27 (30%) in RPBE. These are too few for a pass.", "A lower arrangement may exist. A fragment that is no step's reactant has seldom had such a start.", "Of 161 random states and tops on covered faces, a search twice as long from another seed found one lower by over 0.1 eV for 29 (18%), by 1.12 eV at most, and only a higher one for 25. It found one for 1 of the 2 that had none.", "In 14 random cases with no spin in the narrower cells, VASP's r²SCAN+rVV10 gave the saddles' heights over their two ends within 0.008 eV of this program's on average (1.0% of their mean size), and 0.04 eV at worst."], "outcome": "The top is a saddle that was converged on DFT's forces, with a negative curvature along its mode. DFT relaxations from its two sides gave the structures before and after it. Those could stop at 0.05 eV/Å, so either may be a shelf and no true minimum.", "top_above_the_reactants_eV": {"covered": {"rev-vdW-DF2": 0.61, "r²SCAN+rVV10": 0.57, "optB88-vdW": 0.79, "RPBE": 1.45, "range": "0.88 eV, 103% of their mean size (0.22 eV without RPBE)"}, "clean": {"rev-vdW-DF2": 0.35, "r²SCAN+rVV10": 0.37, "optB88-vdW": 0.42, "RPBE": 0.42}}, "top_above_the_free_molecule_eV": {"covered": {"rev-vdW-DF2": -0.64, "r²SCAN+rVV10": -0.95, "optB88-vdW": -0.76, "RPBE": 1.51, "range": "2.46 eV, 255% of their mean size (0.31 eV without RPBE)", "signs": "differ, but only by RPBE's"}, "clean": {"rev-vdW-DF2": -1.49, "r²SCAN+rVV10": -1.97, "optB88-vdW": -1.34, "RPBE": 1.45}}, "rise_of_the_top_from_the_clean_face_eV": {"rev-vdW-DF2": 0.85, "r²SCAN+rVV10": 1.03, "optB88-vdW": 0.57, "RPBE": 0.06, "range": "0.97 eV, 155% of their mean size (0.46 eV without RPBE)", "signs": "agree"}, "rates": {"about": "By transition-state theory, at kT/h over the highest in free energy of the top and the two sides, with no tunnelling, diffusion or count of equivalent paths. Where two fragments meet, a constant is per site, and is to be multiplied by both coverages. The adsorbate's atoms vibrate harmonically on a rigid slab, with imaginary modes and those under 50 cm⁻¹ raised to that, which understates the entropy of what is loosely bound. They leave out the layer's own vibrations and the entropy of its arrangements. The products apart have no energy here, so no rise to them is counted.", "°C": [200, 300, 400], "forward": {"rev-vdW-DF2_zero_point_change_to_the_top_eV": -0.19, "rev-vdW-DF2_prefactor_over_the_top_at_300_°C_per_s": "1.2e+12", "log10_rate_constant_per_s": {"rev-vdW-DF2": [7.6, 8.4, 9.0], "r²SCAN+rVV10": [8.0, 8.8, 9.3], "optB88-vdW": [5.6, 6.8, 7.6], "RPBE": [-1.3, 1.1, 2.7], "range": [9.3, 7.7, 6.6], "range_without_RPBE": [2.4, 2.0, 1.7]}}, "from_the_gas": {"about": "Of an ideal gas that is trapped at every collision, and then either leaves or takes this step, on 15 sites a nm². It assumes a free way to where the path begins, which may be a ready hole in the layer, so the real chance may be orders of magnitude lower.", "collisions_per_site_and_s_at_10_Pa": [4500.0, 4100.0, 3800.0], "log10_chance_per_collision_if_the_way_in_is_free": {"rev-vdW-DF2": [0.0, -0.1, -0.4], "r²SCAN+rVV10": [0.0, 0.0, 0.0], "optB88-vdW": [0.0, 0.0, -0.1], "RPBE": [-21.0, -18.2, -16.3], "range": [21.0, 18.2, 16.3], "range_without_RPBE": [0.0, 0.1, 0.4]}}}, "in_rev-vdW-DF2": {"apart": {"Ru(cymene)(chd)*": "it lies clear of the slab"}, "along_the_path": {"before": {"eV_against_the_top_on_the_structures_mesh": -0.53, "parting_C2–H3_Å": 1.13, "bonded": "no bond to the slab"}, "top": {"eV_against_the_top_on_the_structures_mesh": 0.0, "parting_C2–H3_Å": 1.57, "bonded": "C to 1 Ru (×2); H to 1 Ru"}, "after": {"eV_against_the_top_on_the_structures_mesh": -0.4, "parting_C2–H3_Å": 2.4, "bonded": "C to 1 Ru (×2); H to 3 Ru"}}, "at_the_top": {"bonds_to_the_slab_Å": {"C2–Ru(s)": [2.33], "H3–Ru(s)": [1.71], "C24–Ru(s)": [2.45]}, "own_bonds_Å": {"Ru1–C6": 2.2, "C2–C6": 1.48, "Ru1–C7": 2.25, "C6–C7": 1.43, "Ru1–C9": 2.23, "C7–C9": 1.41, "Ru1–C11": 2.27, "C9–C11": 1.43, "C11–C12": 1.51, "C12–C14": 1.53, "C12–C18": 1.54, "Ru1–C22": 2.23, "C11–C22": 1.41, "Ru1–C24": 2.27, "C6–C24": 1.45, "C22–C24": 1.45, "Ru1–C26": 2.14, "Ru1–C28": 2.16, "C26–C28": 1.43, "Ru1–C30": 2.18, "C28–C30": 1.43, "C30–C32": 1.52, "C32–C35": 1.54, "Ru1–C38": 2.15, "C26–C38": 1.44, "C35–C38": 1.52}, "bader_charge_e": 0.24, "bader_charges_e": {"Ru1": 0.66, "C2": -0.14, "C6": -0.05, "C7": -0.05, "C9": -0.07, "C11": -0.05, "C12": 0.09, "C14": 0.02, "C18": 0.02, "C22": -0.1, "C24": -0.2, "C26": -0.11, "C28": -0.1, "C30": -0.12, "C32": 0.06, "C35": 0.06, "C38": -0.1}, "work_function_eV": {"the_layer_alone": 6.06, "with_it": 4.7}, "wavenumbers_cm-1": "945i 30 32 46 50 54 63 74 88 95 126 146 152 196 214 231 252 280 294 324 348 357 361 376 400 421 434 437 451 499 514 520 552 597 604 616 635 674 706 735 781 805 813 827 834 838 867 875 892 900 905 916 923 942 975 982 994 1000 1005 1036 1055 1071 1094 1097 1109 1118 1126 1138 1162 1181 1195 1221 1236 1258 1273 1296 1298 1312 1340 1354 1360 1370 1382 1392 1407 1418 1426 1432 1434 1437 1444 1449 1451 1457 1501 1653 2891 2899 2904 2907 2933 2938 2950 2959 2976 2996 3003 3015 3015 3017 3030 3037 3064 3071 3079 3091 3117", "to_the_nearest_spectators_Å": ["H23–O(l) 2.30", "H19–O(l) 2.79", "H21–O(l) 2.88"], "structure_Å": "Ru1 0.00 0.00 4.60; C2 -0.99 2.04 2.24; H3 -2.10 2.41 1.20; H4 -0.02 2.55 2.25; H5 -1.68 2.62 2.86; C6 -0.91 0.64 2.71; C7 -1.95 0.06 3.50; H8 -2.84 0.65 3.73; C9 -1.78 -1.22 4.07; H10 -2.55 -1.59 4.76; C11 -0.63 -2.03 3.82; C12 -0.54 -3.41 4.45; H13 -0.89 -3.30 5.49; C14 0.89 -3.97 4.47; H15 1.59 -3.28 4.95; H16 1.25 -4.19 3.46; H17 0.90 -4.92 5.03; C18 -1.48 -4.38 3.72; H19 -2.52 -4.00 3.68; H20 -1.49 -5.36 4.22; H21 -1.15 -4.53 2.69; C22 0.37 -1.49 2.99; H23 1.31 -2.03 2.83; C24 0.22 -0.20 2.35; H25 1.14 0.32 2.04; C26 0.02 1.48 6.15; H27 -0.65 2.34 6.12; C28 1.28 1.50 5.48; H29 1.60 2.37 4.89; C30 1.99 0.26 5.47; H31 2.85 0.18 4.81; C32 2.06 -0.57 6.74; H33 2.40 -1.59 6.49; H34 2.83 -0.14 7.41; C35 0.69 -0.62 7.45; H36 0.77 -0.27 8.50; H37 0.33 -1.66 7.52; C38 -0.34 0.21 6.71; H39 -1.37 0.11 7.07; Ru(s) -1.06 1.98 -0.08; Ru(s) 0.28 -0.31 -0.10; O(l) 2.87 -1.93 1.15; O(l) -3.80 -4.25 1.21; O(l) -2.46 -6.62 1.21"}}, "notes": ["Ru(cymene)(chd)* is bound differently on the clean face (C to 1 Ru (×3); H to 1 Ru), so the two faces' values are of unlike states."], "doubts": ["The barrier to getting through the layer from the gas has no estimate here, and may be what limits this step.", "Some of these results are doubtful; see the notes after them."], "notes_on_the_results": {"doubts": ["Ru(cymene)(chd)* has no bond to the surface, but a Bader charge of +0.57 e in rev-vdW-DF2. The energy of such a transfer of charge depends on the cell's area, and these functionals tend to overstate it."]}, "run_times": ["a search for a fragment's layers with the learned potential PET-MAD (137 atoms): 3,325 s on 16 vCPUs (AMD EPYC).", "anneals by molecular dynamics, and relaxations with a learned potential, and not DFT (112 atoms): 113 s on one shared H100.", "relaxations with a learned potential, and not DFT (112 atoms): 1 s on one shared H100.", "rev-vdW-DF2 relaxation of a slab in our DFT code, 4 runs (112 atoms): 83 to 99 s each on 16 vCPUs (AMD EPYC).", "rev-vdW-DF2 single point on a slab in our DFT code, with a search for lower electronic states, 3 runs (112 atoms): 63 to 832 s each on 16 vCPUs (AMD EPYC).", "a search for a fragment's poses with the learned potential PET-MAD (139 atoms): 688 s on 16 vCPUs (AMD EPYC).", "a search for a step's saddles with the learned potential PET-MAD, 2 runs (139 to 151 atoms): 1,673 to 1,755 s each on 16 vCPUs (AMD EPYC).", "a search for a fragment's poses among spectators with the learned potential PET-MAD (151 atoms): 557 s on 16 vCPUs (AMD EPYC).", "rev-vdW-DF2 search for a saddle and its ends in our DFT code, with the learned potential PET-MAD choosing the steps (151 atoms): 4,986 s on 16 vCPUs (Intel Xeon).", "r²SCAN+rVV10 single point on a slab in our DFT code, with a search for lower electronic states, 2 runs (112 to 151 atoms): 356 to 1,336 s each on 16 vCPUs (AMD EPYC, Intel Xeon).", "optB88-vdW single point on a slab in our DFT code, with a search for lower electronic states, 2 runs (112 to 151 atoms): 100 to 667 s each on 16 vCPUs (AMD EPYC, Intel Xeon).", "RPBE single point on a slab in our DFT code, with a search for lower electronic states, 2 runs (112 to 151 atoms): 85 to 227 s each on 16 vCPUs (AMD EPYC).", "a run of our DFT code that needed more memory (151 atoms): 400 s on 16 vCPUs (Intel Xeon).", "rev-vdW-DF2 single point on a slab in our DFT code, with a search for lower electronic states (151 atoms): 608 s on 32 vCPUs (AMD EPYC).", "rev-vdW-DF2 force constants of an adsorbate by finite differences in our DFT code, 7 runs (151 atoms): 1,565 to 3,598 s each on 16 vCPUs (AMD EPYC, Intel Xeon)."]}